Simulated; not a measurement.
{"formula": "Ca2Au2Zn3", "space_group": "C2/m", "property": "Bader charges", "method": {"name": "r²SCAN, with Bader's analysis of the density", "program": "our DFT code", "known_error": "In our tests on over 100 crystals, our DFT code's and VASP's mean charges of an element differed by 0.01 e in the median, and by about 0.3 e at most, in perchlorates, where our DFT code's match a calculation with all the electrons."}, "notes": ["Sites are numbered by element in the order of the structure's list, and are given only where an element's atoms differ by 0.05 e or more.", "A Bader charge is not an oxidation state: in a salt it's usually smaller, and in an alloy it also counts how the atoms share the space.", "Our own script averages the atoms' charges, and gives any maximum of the density on a bond between two like atoms of a non-metal or metalloid to those atoms.", "Electrons between the atoms, as in an electride, count as an atom's unless the density has a maximum there.", "The values leave out spin–orbit coupling."], "structure": {"cell": {"a": 10.24, "b": 4.377, "c": 6.851, "beta": 113.07}, "sites": [["Ca", "4i", 0.3514, 0, 0.233], ["Au", "4i", 0.3597, 0, 0.7801], ["Zn", "2a", 0, 0, 0], ["Zn", "4i", 0.113, 0, 0.4299]], "relaxed_in": "r²SCAN", "starting_structure": "a calculated one from the Alexandria database"}, "values": {"mean_charges_e": {"Ca": 1.39, "Au": -1.32, "Zn": -0.05}, "charges_of_unlike_sites_e": {"Zn1": 0.05, "Zn2": -0.1}, "mean_basin_volumes_Å3": {"Ca": 14.0, "Au": 28.7, "Zn": 18.6}}, "ground_state": {"method": "r²SCAN", "program": "our DFT code", "energy_above_hull_meV_per_atom": 47, "magnetic_order": "none"}, "run_times": {"this_property": ["Our DFT code, r²SCAN single point with Bader charges (7 atoms, 672 k-points): 11 s on 16 vCPUs (AMD EPYC)."]}}